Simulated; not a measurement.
{"formula": "UAl3", "space_group": "Pm-3m", "property": "relaxed structure and ground state", "method": {"name": "r²SCAN-L", "program": "VASP 6.6.1", "in_general": "The crystal is relaxed with density functional theory in VASP, a plane-wave PAW code, using r²SCAN-L, a meta-GGA functional that takes the density's Laplacian in place of the orbitals' kinetic energy, with spin. DFT starts from a learned potential's guess (PET-MAD or PET-OMat) where that lies near the starting structure, and from the starting structure too where the guess goes far. A few collinear magnetic orders are tried wherever a moment survives, and the relaxation keeps the starting symmetry unless such an order lowers it. All this is at 0 K, for perfectly ordered crystals, without zero-point energy, spin–orbit coupling, a Hubbard U or long-range dispersion forces. VASP gives the energies, forces and stresses, and our own optimiser moves the atoms and the cell, with the stress corrected for the finite cutoff. With moments it converges badly in VASP at these settings. In our tests on 16 small magnets a tenth of its runs failed, and only four crystals had a result after four or more hours on 16 CPUs. Four elements that it doesn't take here converged in it to energies that seem too low by over 0.1 eV per atom, and a compound could do the same.", "caveats": ["The moments on uranium are the spins alone, without the orbital moment, which opposes the spin and is usually as large or larger. The real moments on uranium, and their order, may be quite different, and in many such metals they vanish.", "Spin–orbit coupling, which is left out, splits the 5f bands of uranium, and DFT can miss strong correlation in them, so the real states at the Fermi level may be quite different.", "In our tests this functional took one or more elements, which it isn't run on, to energies that seem too low by over 0.1 eV per atom. A compound could do the same."]}, "notes": ["The moments on uranium are the spins alone, without the orbital moment, which opposes the spin and is usually as large or larger. The real moments on uranium, and their order, may be quite different, and in many such metals they vanish.", "Uranium has no stable isotope, so this crystal is radioactive."], "caution": "Some of these results are doubtful; see the notes after them.", "structure": {"cell": {"a": 4.324}, "sites": [["U", "1a", 0, 0, 0], ["Al", "3c", 0, 0.5, 0.5]], "relaxed_in": "r²SCAN-L", "starting_structure": "a calculated one from the Materials Project", "before_relaxation": {"space_group": "Pm-3m", "cell": {"a": 4.28}, "sites": [["U", "1a", 0, 0, 0], ["Al", "3c", 0, 0.5, 0.5]]}}, "values": {"volume_Å3_per_atom": 20.22, "density_g_per_cm3": 6.55, "formation_energy_eV_per_atom": -0.416, "band_gap_eV": 0.0, "magnetic_order": "antiferromagnetic", "net_spin_moment_μB_per_formula_unit": 0.0, "largest_atomic_spin_moment_μB": 2.3}, "notes_on_the_results": {"notes": ["Relaxed UAl₃: space group Pm-3m, 4 atoms in the primitive cell, 20.22 Å³ per atom, 6.55 g/cm³", "Neighbours: U has 12 Al at 3.06 Å [cuboctahedron]. Al has 4 U at 3.06 Å and 8 Al at 3.06 Å [cuboctahedron].", "Formation energy: −0.416 eV per atom, from α-U (space group Cmcm) and fcc Al (space group Fm-3m).", "Magnetism: antiferromagnetic, with no net moment. Spins are opposed in all of the U–U pairs at 4.32 Å and in none at 6.12 Å. The spins form alternating (111) layers, 2.5 Å apart. The moments within atomic spheres, whose radii are about 0.4 of each atom's shortest bond and so grow with it, are U ±2.30 μB.", "This is the lowest state found from five collinear starts. On the structure relaxed from parallel spins, rougher runs with fewer k-points give the states these energies in meV per U, by the share of U–U pairs that are opposed: this order (all at 4.34 Å), −188; 2/3 at 4.34 Å, −70; 1/3 at 4.34 Å, −16.6; parallel, 0. With each relaxed and with the full k-points, this state lies 167 meV per U below parallel spins. The list leaves out the state without moments, which lies at +951.", "The fillings of the 5f orbitals in these states weren't compared, so some of the difference between them may not be a coupling of the spins. A test from parallel spins can end in the filling that they have here, and so can't rule that out.", "Band gap (r²SCAN-L): none, so it is a metal. The density of states at the Fermi level, averaged over about 0.1 eV, is 0.48 per eV per atom. Spin–orbit coupling, which is left out, splits the 5f bands of uranium, and DFT can miss strong correlation in them, so the real states at the Fermi level may be quite different."]}, "run_times": {"this_calculation": ["VASP, r²SCAN-L single point, 9 runs: from 32 s (4 atoms, 250 k-points, light settings) to 25 min (8 atoms, 5×5×5 k-mesh, spin-polarised, light settings) on 4 vCPUs (AMD EPYC), summing to 1.8 h.", "The learned potential PET-OMat, finite-difference Hessian to precondition DFT's relaxation, 4 runs: from 9 s (8 atoms) to 14 s (4 atoms) on 4 vCPUs, summing to 43 s.", "VASP, r²SCAN-L relaxation (4 atoms, 256 k-points, spin-polarised, 4 steps): 38 min on 4 vCPUs (AMD EPYC).", "VASP, r²SCAN-L relaxation, 3 runs (spin-polarised): from 6.2 min (8 atoms, 5×5×5 k-mesh, 3 steps) to 37 min (8 atoms, 7×7×7 k-mesh, 3 steps) on 16 vCPUs (AMD EPYC), summing to 72 min.", "VASP, r²SCAN-L single point with band energies (8 atoms, 7×7×7 k-mesh, bands at 47 k-points, spin-polarised): 13 min on 16 vCPUs (AMD EPYC).", "Together these used 32 vCPU-hours."]}}